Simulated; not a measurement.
{"step": "CNH* → NH* + C*", "face": "MnP-type RhSi(011)", "about": "Part of a network of reactions for the thermal atomic layer deposition of RhSi on itself. The slab was cut from the crystal at rev-vdW-DF2's lattice (a = 5.570, b = 3.107, c = 6.393 Å), and is 7.0 Å thick, with its lowest 50% of atoms held and Si outermost. In rev-vdW-DF2 it had the lowest surface energy of 38 endings of 9 low-index faces that aren't polar, each in its smallest cell, at chemical potentials midway between those of the film's equilibria with its two neighbouring solids. In rev-vdW-DF2's tests of this slab with Cl, CO and an adatom, a finer k-mesh than the energies' moved an energy of adsorption by up to 0.02 eV (1.2%), and more held layers by 0.05 eV (3.8%), where the percentages are of those energies' mean size. The film is taken to be this form of the crystal, though it may grow in another, or be amorphous.", "method": "Plane-wave PAW DFT in our DFT code. rev-vdW-DF2 made the structures and vibrations, from starts that learned potentials proposed, and r²SCAN+rVV10, optB88-vdW and RPBE are single points on those structures. optB88-vdW is close kin to rev-vdW-DF2, so their agreement shows little, and RPBE has no dispersion, so it binds large fragments too weakly. A star marks what is adsorbed. Each fragment is alone in its cell on a clean face, where a film that grows is crowded and rough. Energies are electronic, with no zero-point energy unless they say so. The slab is Rh48Si48, with its lowest 48 atoms held, in a cell of 1.58 nm² by 22.5 Å, with a dipole correction. Its k-mesh is 2×2 shifted for structures and 2×2 shifted for energies, which are extrapolated from a Gaussian smearing of 0.2 eV. Each energy had a search for lower electronic states. rev-vdW-DF2's also tested for a magnet, and the other methods have spin only where it found one. Wavenumbers are with the slab held still, so by the reduced mass the stretch of a bond to one of its atoms is too low, by up to about half where that atom is much the lighter. Reactants and products are each at their lowest found, and apart, from runs that aren't among those timed here. Atoms count as bonded within 1.22 times the sum of their covalent radii plus 0.1 Å, and hollows of different stacking aren't told apart.", "search": "The learned potential PET-MAD began 18 scans and 40 guesses with the bonds half made, and refined the lowest, which it also tried at 24 other places. Another learned potential climbed from 32 copies of the lowest tops. DFT tried 4 of the lowest paths, and a lower one may exist. Moves between sites and conformers are taken to be faster than the step. One calculator jumped between all these structures, which is the likely cause of any warning on its trajectory's energy.", "known_errors": ["Against 15 barriers of small molecules on Ru, Rh, Ir and NiAl, derived from measurements (three are those of functionals that match molecular beams, one of them RPBE), the mean absolute error was 0.41 eV (46% of the mean size) in rev-vdW-DF2, 0.50 (55%) in r²SCAN+rVV10, 0.35 (39%) in optB88-vdW and 0.16 (18%) in RPBE. On average rev-vdW-DF2 put the 7 from the gas 0.56 eV (77%) too low, the 5 splittings on the surface 0.29 eV (31%) too low and the 3 recombinations 0.28 eV (22%) too high. In rev-vdW-DF2, 29 differences between them of over 0.2 eV (0.87 on average) were 58% off, and 86% had the right sign. So rev-vdW-DF2 missed our pass mark (0.2 eV and 25%, with differences under 50% off and 85% right in sign). RPBE met it. Trends between faces are barely tested. No measured case had a halogen, a precursor or a large ligand, or was on Mo or a silicide.", "A random 162 steps were searched again on PET-MAD alone, about three times as hard and from another seed. In rev-vdW-DF2 its top was over 0.1 eV lower (about 14% of a typical barrier) in 24, and that much higher in 11. Only 10 of the lower ones were converged saddles that lead to the products, and those were at most 0.5 eV lower.", "As a test of the program alone, VASP made r²SCAN+rVV10 single points on the same structures for 1099 steps of smaller fragments without spin. Its barriers differed from our DFT code's by a mean 0.004 eV (0.6% of their mean size), and by at most 0.03."], "outcome": "The top is a saddle that was converged on DFT's forces, with a negative curvature along its mode. DFT relaxations from its two sides gave the structures before and after it. Those could stop at 0.05 eV/Å, so either may be a shelf and no true minimum.", "top_above_the_reactants_eV": {"rev-vdW-DF2": 2.37, "r²SCAN+rVV10": 2.48, "optB88-vdW": 2.32, "RPBE": 2.39, "range": "0.16 eV, 7% of their mean size (0.16 eV without RPBE)"}, "reaction_energy_eV": {"rev-vdW-DF2": 1.35, "r²SCAN+rVV10": 1.24, "optB88-vdW": 1.32, "RPBE": 1.34, "range": "0.11 eV, 8% of their mean size (0.11 eV without RPBE)", "signs": "agree"}, "rates": {"about": "By transition-state theory, at kT/h over the highest in free energy of the top and the two sides, with no tunnelling, diffusion or count of equivalent paths. Where two fragments meet, a constant is per site, and is to be multiplied by both coverages. The adsorbate's atoms vibrate harmonically on a rigid slab, with imaginary modes and those under 50 cm⁻¹ raised to that, which understates the entropy of what is loosely bound.", "°C": [200, 300, 400], "forward": {"rev-vdW-DF2_zero_point_change_to_the_top_eV": -0.09, "rev-vdW-DF2_prefactor_over_the_top_at_300_°C_per_s": "9.5e+12", "log10_rate_constant_per_s": {"rev-vdW-DF2": [-11.4, -7.1, -4.0], "r²SCAN+rVV10": [-12.6, -8.1, -4.9], "optB88-vdW": [-10.9, -6.7, -3.7], "RPBE": [-11.7, -7.3, -4.2], "range": [1.7, 1.4, 1.2], "range_without_RPBE": [1.7, 1.4, 1.2]}}, "backward": {"rev-vdW-DF2_zero_point_change_to_the_top_eV": -0.04, "rev-vdW-DF2_prefactor_over_the_top_at_300_°C_per_s": "6.8e+12", "log10_rate_constant_per_s": {"rev-vdW-DF2": [2.3, 4.2, 5.5], "r²SCAN+rVV10": [-0.1, 2.2, 3.8], "optB88-vdW": [2.5, 4.3, 5.6], "RPBE": [1.9, 3.9, 5.2], "range": [2.6, 2.1, 1.8], "range_without_RPBE": [2.6, 2.1, 1.8]}}}, "in_rev-vdW-DF2": {"apart": {"CNH*": "C to 2 Rh and 1 Si; N to 1 Si", "C*": "C to 2 Rh and 2 Si", "NH*": "N to 1 Rh and 1 Si"}, "along_the_path": {"before": {"eV_against_the_top_on_the_structures_mesh": -2.39, "parting_C1–N2_Å": 1.31, "bonded": "C to 2 Rh and 1 Si; N to 1 Si"}, "top": {"eV_against_the_top_on_the_structures_mesh": 0.0, "parting_C1–N2_Å": 2.34, "bonded": "C to 2 Rh; N to 1 Rh and 1 Si"}, "after": {"eV_against_the_top_on_the_structures_mesh": -0.09, "parting_C1–N2_Å": 3.04, "bonded": "C to 2 Rh; N to 1 Rh and 1 Si"}}, "at_the_top": {"bonds_to_the_slab_Å": {"C1–Rh(s)": [1.91, 1.92], "N2–Si(s)": [1.71], "N2–Rh(s)": [2.19]}, "own_bonds_Å": {"N2–H3": 1.02}, "bader_charge_e": -1.25, "bader_charges_e": {"C1": -0.24, "N2": -1.39, "H3": 0.38}, "work_function_eV": {"clean": 4.84, "with_it": 4.79}, "d_band_centre_of_the_bonded_atoms_when_clean_eV": -2.07, "largest_move_of_a_slab_atom_Å": 0.33, "wavenumbers_cm-1": "194i 243 294 458 558 597 698 745 3408", "structure_Å": "C1 0.00 0.00 0.90; N2 -2.00 -1.18 1.19; H3 -2.33 -1.54 2.09; Rh(s) -0.55 1.20 -0.49; Rh(s) 1.38 -0.67 -0.23; Rh(s) -2.72 -2.27 -0.56; Si(s) -2.64 0.09 0.25"}}, "run_times": ["a search for a fragment's poses with the learned potential PET-MAD (99 atoms): 123 s on 16 vCPUs (AMD EPYC).", "a search for a step's saddles with the learned potential PET-MAD (99 atoms): 1,299 s on 16 vCPUs (Intel Xeon).", "rev-vdW-DF2 search for a saddle and its ends in our DFT code, with the learned potential PET-MAD choosing the steps, 2 runs (99 atoms): 605 to 1,281 s each on 16 vCPUs (AMD EPYC).", "rev-vdW-DF2 relaxation of a slab in our DFT code (96 atoms): 34 s on 16 vCPUs (AMD EPYC).", "rev-vdW-DF2 single point on a slab in our DFT code, with a search for lower electronic states, 3 runs (96 to 99 atoms): 20 to 300 s each on 16 vCPUs (AMD EPYC).", "r²SCAN+rVV10 single point on a slab in our DFT code, with a search for lower electronic states, 2 runs (96 to 99 atoms): 98 to 498 s each on 16 vCPUs (AMD EPYC, Intel Xeon).", "optB88-vdW single point on a slab in our DFT code, with a search for lower electronic states, 2 runs (96 to 99 atoms): 34 to 50 s each on 16 vCPUs (AMD EPYC, Intel Xeon).", "RPBE single point on a slab in our DFT code, with a search for lower electronic states, 2 runs (96 to 99 atoms): 19 to 39 s each on 16 vCPUs (AMD EPYC, Intel Xeon).", "searches for saddles and their ends with a learned potential, and not DFT (99 atoms): 8 s on one shared H100.", "rev-vdW-DF2 force constants of an adsorbate by finite differences in our DFT code (99 atoms): 312 s on 16 vCPUs (AMD EPYC)."]}